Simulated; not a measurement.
{"property": "formation energy and charge levels of a defect in a 2D semiconductor or insulator", "host": "monolayer MoTe₂ (2H)", "formula": "MoTe2", "defect": "Y on a site of Mo beside a vacancy on a site of Te", "symbol": "Y_Mo–v_Te", "series": ["Atoms on a site of Mo, beside a vacancy on a site of Te, in monolayer MoTe₂, with what is put in changing", "Monolayers with Y on the site of a cation beside a vacancy on the site of an anion, with the host changing"], "method": "Plane-wave PAW DFT in our DFT code, on a free-standing monolayer that repeats only in its plane, with no symmetry and no vibrations. r²SCAN+rVV10 made 68 rough relaxations in a cell of 36 sites at one k-point, from different sites, remade bonds, random moves and net spins, and from the lowest neutral shapes among 120 relaxations in the learned potential PET-MAD and in another. r²SCAN+rVV10 relaxed the lowest few at each charge in the main cell of 108 sites at Γ, and HSE06, which has no dispersion here, relaxed the lowest few of those, and each charge's shape at the next. r²SCAN+rVV10 also tried HSE06's lowest. rev-vdW-DF2 relaxed only r²SCAN+rVV10's lowest, or failing that HSE06's. Each of these three functionals has its own lattice, which is held. Forces were brought under 0.025 eV/Å. The charges from −2 to +2 were tried. The screened hybrid is a single point on HSE06's structure. It is r²SCAN with a share of exact exchange that follows the sheet's calculated screening, from 5% at short range to 100% at long range. Spin–orbit coupling is only in the values that name it, which are single points with any moment along the normal. Each listed charge's lowest state in the main cell was tested by our DFT code's search for lower electronic states. A charged cell is corrected to a lone defect by our own form of the dielectric-slab correction (after Komsa and others, Phys. Rev. X 4, 031044), with r²SCAN+rVV10's static polarisabilities and the far atoms' potentials.", "lab_check_and_known_error": "This kind missed its lab check for levels, sites and ionisation energies, and passed it for the type of doping. The levels were measured by tunnelling in Mo and W dichalcogenides on substrates, while these sheets are free, and are themselves uncertain by 0.1 to 0.35 eV. With spin–orbit shifts added, HSE06's one-electron levels missed 21 measured depths by 0.30 eV on average (14% of the gap, against a mark of 10%), mostly by being shallower, and ordered 87% of clearly different pairs rightly. Its charge transition levels missed 12 by 0.29 eV (15%), the screened hybrid's by 0.27 (14%), and both ordered only 55% rightly. HSE06 had the measured type of doping in 24 of 26 cases, and the site, shape or spin in 10 of 14, some of them measured on thicker crystals, and two hosts' ionisation energies missed by 3% on average. Before doubtful measurements were set aside those were 25 of 29, 10 of 15 and, for three hosts, 6%. No formation energy was checked against a measurement. In r²SCAN+rVV10, and mostly in Mo and W dichalcogenides, a cell about twice as large moved formation energies and levels by 0.02 eV on average (under 1% of the mean energy or gap), though a shallow carrier's can move by 0.2. In that functional VASP repeated 49 formation energies to 0.02 eV on average (0.7% of their mean size), and 99 levels to under 0.01 eV (0.3% of the gap). In 59 cases from across this kind, a search with three times the starts found an HSE06 state that was over 0.1 eV lower (4% of a typical gap) at 10 of 195 charges, by up to 0.85 eV, though at none in a Mo or W dichalcogenide.", "definitions": "A defect counts as named while its guests stay near their sites and no other atom leaves its own by most of a bond. Other defects of the same atoms, such as swaps, weren't searched in full. Charge transition levels are thermodynamic, between the lowest shapes and spins found at each charge, and include the weakly screened energy of charging a sheet in vacuum. Of the band gaps, only the screened hybrid's and G₀W₀'s have that energy too, so a level just beyond another method's edge (a negative depth) can be inside a free sheet's gap. The screened hybrid's depths can be a few tenths of an eV too large, as its gap is mostly wider than G₀W₀'s and lacks spin–orbit coupling. A substrate or a dielectric would narrow the gap, and make donors and acceptors shallower. A carrier spreads over the cell if its mean weight on the outer half of the atoms is over 60% of that on all. A charge that is only such a carrier isn't counted, and a method that doesn't hold a charge has no value for its levels. A defect that is positive at mid-gap acts as a donor, and one that is negative as an acceptor, while a neutral one may still be a deep trap. There two charges are given where a level lies within 0.1 eV, and a neutral defect's spread carrier counts as given up. The screening length is 2π times the in-plane polarisability. One-electron levels are Kohn–Sham eigenvalues above that method's valence band, aligned by the far atoms with no charge correction. They're among the ten bands on either side of the last filled one, less those that spread over the cell. Without spin or spin–orbit coupling each holds two electrons. HSE06's solid reservoirs have r²SCAN+rVV10's cells, which are scaled to its own minimum unless they hold layers, chains or molecules. In a limit that is rich in one of the host's elements, the monolayer sets the other's, and no further compound is considered. A method in which the monolayer is unstable against its elements has no such limits. Heights count from the bent sheet, and nearest atoms are in Å from the defect's middle, with z along the normal. Moments are Hirshfeld's. A small v is a vacancy.", "notes": ["Y_Mo–v_Te(+1) has another spin within 0.05 eV in HSE06, so its spin is undecided.", "Y_Mo–v_Te(+1) has opposed moments in HSE06, which favours them, so it may be a broken-symmetry stand-in for the true spin state. Its largest moment is 1.3 μB there, and 1.1 in r²SCAN+rVV10.", "Y_Mo–v_Te(+1) ended with other moments in rev-vdW-DF2 than it started with.", "Y_Mo–v_Te(0) has opposed moments in HSE06, which favours them, so it may be a broken-symmetry stand-in for the true spin state. Its largest moment is 1.3 μB there, and 1.1 in r²SCAN+rVV10.", "Y_Mo–v_Te(0) ended with other moments in rev-vdW-DF2 than it started with.", "Y_Mo–v_Te(-1) has opposed moments in HSE06, which favours them, so it may be a broken-symmetry stand-in for the true spin state. Its largest moment is 1.4 μB there, and 1.1 in r²SCAN+rVV10.", "Y_Mo–v_Te(-1) ended with other moments in rev-vdW-DF2 than it started with.", "Y_Mo–v_Te(-2) has opposed moments in HSE06, which favours them, so it may be a broken-symmetry stand-in for the true spin state. Its largest moment is 1.4 μB there, and 1.2 in r²SCAN+rVV10.", "Y_Mo–v_Te(-2) ended with other moments in rev-vdW-DF2 than it started with.", "In r²SCAN+rVV10 the level to the charge +2 lies well inside the valence band, and isn't listed."], "host_values": {"lattice_constants_Å": {"HSE06": [3.512], "r²SCAN+rVV10": [3.54], "rev-vdW-DF2": [3.538]}, "bonds_in_HSE06_Å": {"Mo–Te": [2.7]}, "band_gap_eV": {"HSE06": 1.57, "screened hybrid": 1.9, "r²SCAN+rVV10": 1.17, "rev-vdW-DF2": 1.11, "r²SCAN+rVV10 with spin–orbit coupling": 1.04, "G₀W₀ from r²SCAN, on HSE06's structure": 1.67}, "valence_band_from_the_vacuum_eV": {"HSE06": -5.22, "screened hybrid": -5.4, "r²SCAN+rVV10": -5.08, "rev-vdW-DF2": -5.08, "r²SCAN+rVV10 with spin–orbit coupling": -4.95}, "static_screening_length_in_r²SCAN+rVV10_Å": 67.6, "carriers_trapped_by_the_perfect_sheet": {"about": "In the same cells and methods, the sheet with no defect was searched for a pair of holes or of electrons that traps itself, from joined atoms and broken bonds, and in HSE06 for a single carrier, from a few distortions. A positive depth means that they are lower trapped than in the band, and a negative one that the state is metastable. No barrier to trapping was calculated, and none of this was checked against a measurement.", "states": [{"carriers": "an electron", "structure_in_HSE06": "No bond is made or broken. The largest moment is 0.78 μB, on Mo.", "transition": "(0/-1)", "below_the_conduction_band_eV": {"HSE06": -0.06, "screened hybrid": 0.02}}, {"carriers": "two electrons", "structure_in_HSE06": "No bond is made or broken. The largest moment is 0.80 μB, on Mo.", "transition": "(0/-2)", "below_the_conduction_band_eV": {"HSE06": -0.33, "screened hybrid": -0.24}}]}, "formation_energy_eV_per_formula_unit": {"HSE06": -1.0, "r²SCAN+rVV10": -0.66, "rev-vdW-DF2": -0.53}}, "formation_energy_when_neutral_eV": {"from hcp Y, bcc Mo and solid Te (P3_121)": {"HSE06": 1.12, "r²SCAN+rVV10": 1.01, "rev-vdW-DF2": 1.24}, "on the two limits": "They are lower bounds, since a guest's own compounds with the host's elements may form first, which can raise them by several eV.", "Mo-rich, with Y from hcp Y": {"HSE06": 0.62, "r²SCAN+rVV10": 0.68, "rev-vdW-DF2": 0.98}, "Te-rich, with Y from hcp Y": {"HSE06": 0.12, "r²SCAN+rVV10": 0.35, "rev-vdW-DF2": 0.71}}, "energy_to_part_it_into_its_two_neutral_defects_eV": {"HSE06": 0.94, "r²SCAN+rVV10": 0.8, "rev-vdW-DF2": 0.77}, "charge_with_the_Fermi_level_at_mid_gap": {"HSE06": "0 or -1", "screened hybrid": "0 or -1", "r²SCAN+rVV10": "0 or -1", "rev-vdW-DF2": "0 or -1"}, "charges_stable_within_the_gap": {"HSE06": [0, -1, -2], "screened hybrid": [1, 0, -1, -2]}, "charge_transition_levels": [{"transition": "(+1/0)", "from_the_vacuum_eV": {"HSE06": -5.26, "screened hybrid": -5.24, "r²SCAN+rVV10": -5.24, "rev-vdW-DF2": -5.19, "r²SCAN+rVV10 with spin–orbit coupling": -5.21}, "above_the_valence_band_eV": {"HSE06": -0.05, "screened hybrid": 0.16, "r²SCAN+rVV10": -0.17, "rev-vdW-DF2": -0.11, "r²SCAN+rVV10 with spin–orbit coupling": -0.26}, "below_the_conduction_band_eV": {"HSE06": 1.62, "screened hybrid": 1.74, "r²SCAN+rVV10": 1.34, "rev-vdW-DF2": 1.21, "r²SCAN+rVV10 with spin–orbit coupling": 1.3}}, {"transition": "(0/-1)", "from_the_vacuum_eV": {"HSE06": -4.51, "screened hybrid": -4.5, "r²SCAN+rVV10": -4.54, "rev-vdW-DF2": -4.61, "r²SCAN+rVV10 with spin–orbit coupling": -4.52}, "above_the_valence_band_eV": {"HSE06": 0.7, "screened hybrid": 0.9, "r²SCAN+rVV10": 0.53, "rev-vdW-DF2": 0.47, "r²SCAN+rVV10 with spin–orbit coupling": 0.43}, "below_the_conduction_band_eV": {"HSE06": 0.87, "screened hybrid": 1.0, "r²SCAN+rVV10": 0.64, "rev-vdW-DF2": 0.64, "r²SCAN+rVV10 with spin–orbit coupling": 0.61}}, {"transition": "(-1/-2)", "from_the_vacuum_eV": {"HSE06": -3.8, "screened hybrid": -3.76, "r²SCAN+rVV10": -3.79, "rev-vdW-DF2": -3.91, "r²SCAN+rVV10 with spin–orbit coupling": -3.76}, "above_the_valence_band_eV": {"HSE06": 1.42, "screened hybrid": 1.64, "r²SCAN+rVV10": 1.29, "rev-vdW-DF2": 1.17, "r²SCAN+rVV10 with spin–orbit coupling": 1.18}, "below_the_conduction_band_eV": {"HSE06": 0.15, "screened hybrid": 0.27, "r²SCAN+rVV10": -0.12, "rev-vdW-DF2": -0.06, "r²SCAN+rVV10 with spin–orbit coupling": -0.14}}], "agreement_of_the_methods": "HSE06, r²SCAN+rVV10 and rev-vdW-DF2 agree on the sign of the formation energy from the elements, and span 0.23 eV, or 19% of the largest. HSE06, screened hybrid, r²SCAN+rVV10 and rev-vdW-DF2 agree on its charge at mid-gap, though a level lies close to there. From the vacuum, the 4 functionals' (+1/0) levels span 0.07 eV, or 4% of HSE06's gap. From the vacuum, the 4 functionals' (0/-1) levels span 0.11 eV, or 7% of HSE06's gap. From the vacuum, the 4 functionals' (-1/-2) levels span 0.15 eV, or 10% of HSE06's gap.", "states": [{"charge": 1, "method": "HSE06", "net_spin_μB": 0, "structure": "One Y lies 0.34 Å along the normal and 0.33 Å sideways from a site of Mo, with 6 Te at 2.94 (×2), 3.01 (×2), 3.03 and 3.82 Å and 6 Mo at 3.52, 3.58, 3.67 (×2) and 3.92 (×2) Å. A site of Te is empty, and around it Mo–Mo is 3.56 Å, against 3.51 Å in the perfect sheet. The two sites are 2.71 Å apart. The sheet bends by 0.2 Å across the cell.", "largest_moments_μB": ["Mo 1.33", "Mo -0.97", "Mo -0.54", "Mo -0.52", "Mo 0.33", "Mo 0.15", "Mo 0.11"], "Bader_charges_e": ["Y +1.69"], "one_electron_levels_in_the_gap_eV": {"HSE06": ["0.62: up, empty, 64% on Mo, 31% on Te", "0.80: up, empty, 65% on Mo, 29% on Te, 7% on Y", "1.27: up, empty, 65% on Mo, 30% on Te, 5% on Y", "1.35: up, empty, 62% on Mo, 34% on Te", "1.53: up, empty, 63% on Mo, 36% on Te", "0.52: down, empty, 61% on Mo, 34% on Te, 5% on Y", "0.86: down, empty, 63% on Mo, 31% on Te, 7% on Y", "1.12: down, empty, 67% on Mo, 29% on Te", "1.52: down, empty, 61% on Mo, 33% on Te, 7% on Y"], "r²SCAN+rVV10 with spin–orbit coupling": ["0.12: empty", "0.20: empty", "0.32: empty", "0.38: empty", "0.72: empty", "0.81: empty", "0.88: empty", "1.01 (×2): empty"]}, "charge_correction_eV": 0.63, "nearest_atoms": ["Y -0.02 -0.85 0.32", "Te 1.79 -2.21 -1.69", "Te -1.81 -2.24 -1.69", "Te 1.96 -2.27 1.96", "Te -1.97 -2.32 1.95", "Mo 1.79 2.11 -0.26", "Te 0.00 1.07 -2.00", "Mo -1.77 2.20 -0.33", "Te -3.18 0.85 1.61", "Te 3.34 0.90 1.68", "Te -1.66 3.91 1.69", "Te 1.70 3.92 1.69", "Mo 3.62 -1.20 0.03", "Mo 1.85 -4.29 0.09", "Mo -1.83 -4.32 0.09", "Mo -3.65 -1.27 -0.01"], "next_states_found": [{"higher_by_eV": {"HSE06": 0.0}, "net_spin_μB": 2, "structure": "One Y lies 0.33 Å along the normal and 0.32 Å sideways from a site of Mo, with 6 Te at 2.94 (×2), 3.02 (×3) and 3.84 Å and 6 Mo at 3.52, 3.60, 3.66, 3.68 and 3.92 (×2) Å. A site of Te is empty, and around it Mo–Mo is 3.56 Å, against 3.51 Å in the perfect sheet. The two sites are 2.70 Å apart. The sheet bends by 0.2 Å across the cell. Its moments are opposed (a broken-symmetry state), so this isn't a true gap between multiplets."}, {"higher_by_eV": {"HSE06": 0.02}, "net_spin_μB": 4, "structure": "One Y lies 0.22 Å along the normal and 0.22 Å sideways from a site of Mo, with 5 Te at 2.93 (×2) and 2.99 (×3) Å and 6 Mo at 3.58 (×2), 3.65 (×2) and 3.83 (×2) Å. A site of Te is empty, and around it Mo–Mo is 3.47 Å, against 3.51 Å in the perfect sheet. The two sites are 2.70 Å apart."}]}, {"charge": 0, "method": "HSE06", "net_spin_μB": 1, "structure": "One Y lies 0.24 Å along the normal and 0.33 Å sideways from a site of Mo, with 5 Te at 2.95 (×2), 2.98 and 3.01 (×2) Å and 6 Mo at 3.46 (×2), 3.65 (×2) and 3.91 (×2) Å. A site of Te is empty, and around it Mo–Mo is 3.50 Å, against 3.51 Å in the perfect sheet. The two sites are 2.71 Å apart. The sheet bends by 0.1 Å across the cell.", "largest_moments_μB": ["Mo 1.33", "Mo -1.32", "Mo 0.56", "Mo 0.48", "Mo -0.32", "Mo 0.30", "Mo 0.18"], "Bader_charges_e": ["Y +1.68"], "one_electron_levels_in_the_gap_eV": {"HSE06": ["0.88: up, empty, 63% on Mo, 30% on Te, 7% on Y", "1.12: up, empty, 68% on Mo, 29% on Te", "1.55: up, empty, 62% on Mo, 33% on Te, 5% on Y", "0.76: down, empty, 68% on Mo, 28% on Te, 5% on Y", "1.00: down, empty, 62% on Mo, 30% on Te, 8% on Y", "1.32: down, empty, 65% on Mo, 32% on Te"], "r²SCAN+rVV10 with spin–orbit coupling": ["0.29: empty", "0.41: empty", "0.49: empty", "0.73: empty", "0.87: empty", "1.04: empty"]}, "nearest_atoms": ["Y 0.00 -0.85 0.20", "Te 1.82 -2.23 -1.75", "Te -1.82 -2.24 -1.75", "Te 1.94 -2.27 1.92", "Te -1.94 -2.28 1.92", "Te 0.00 1.07 -2.07", "Mo 1.75 2.10 -0.28", "Mo -1.74 2.11 -0.28", "Te -3.30 0.88 1.64", "Te 3.31 0.88 1.65", "Te 1.69 3.89 1.68", "Te -1.68 3.90 1.69", "Mo 3.62 -1.22 -0.01", "Mo -1.85 -4.30 0.06", "Mo -3.62 -1.23 -0.01", "Mo 1.85 -4.30 0.06"], "next_states_found": [{"higher_by_eV": {"HSE06": 0.13}, "net_spin_μB": 3, "structure": "One Y lies 0.27 Å along the normal and 0.35 Å sideways from a site of Mo, with 7 Te at 2.95 (×2), 3.02 (×3) and 3.92 (×2) Å and 6 Mo at 3.38 (×2), 3.64 (×2) and 3.94 (×2) Å. A site of Te is empty, and around it Mo–Mo is 3.23 Å, against 3.51 Å in the perfect sheet. The two sites are 2.71 Å apart. The sheet bends by 0.1 Å across the cell."}]}, {"charge": -1, "method": "HSE06", "net_spin_μB": 0, "structure": "One Y lies 0.24 Å along the normal and 0.29 Å sideways from a site of Mo, with 5 Te at 2.94 (×2) and 2.99 (×3) Å and 6 Mo at 3.51 (×2), 3.64 (×2) and 3.83 (×2) Å. A site of Te is empty, and around it Mo–Mo is 3.44 Å, against 3.51 Å in the perfect sheet. The two sites are 2.71 Å apart. The sheet bends by 0.1 Å across the cell.", "largest_moments_μB": ["Mo 1.38", "Mo -1.38", "Mo 0.36", "Mo -0.36", "Mo -0.25", "Mo 0.25", "Mo -0.16"], "Bader_charges_e": ["Y +1.67"], "one_electron_levels_in_the_gap_eV": {"HSE06": ["0.02: up, filled, 63% on Mo, 32% on Te, 5% on Y", "0.13: up, filled, 70% on Mo, 26% on Te", "0.99: up, empty, 62% on Mo, 31% on Te, 7% on Y", "1.30: up, empty, 62% on Mo, 34% on Te", "0.02: down, filled, 63% on Mo, 32% on Te, 5% on Y", "0.13: down, filled, 70% on Mo, 26% on Te", "0.99: down, empty, 62% on Mo, 31% on Te, 7% on Y", "1.30: down, empty, 62% on Mo, 34% on Te"], "r²SCAN+rVV10 with spin–orbit coupling": ["0.08 (×2): filled", "0.51 (×2): empty", "0.88 (×2): empty"]}, "charge_correction_eV": 0.65, "nearest_atoms": ["Y 0.00 -0.87 0.19", "Te 1.82 -2.22 -1.76", "Te -1.82 -2.22 -1.76", "Te 1.92 -2.26 1.93", "Te -1.92 -2.26 1.93", "Mo -1.72 2.15 -0.28", "Mo 1.72 2.15 -0.28", "Te 0.00 1.08 -2.07", "Te -3.27 0.88 1.62", "Te 3.27 0.88 1.62", "Te -1.68 3.93 1.69", "Te 1.68 3.93 1.69", "Mo 1.76 -4.27 0.06", "Mo -1.76 -4.27 0.06", "Mo 3.61 -1.25 -0.01", "Mo -3.61 -1.25 -0.01"], "next_states_found": [{"higher_by_eV": {"HSE06": 0.08}, "net_spin_μB": 2, "structure": "One Y lies 0.19 Å along the normal and 0.29 Å sideways from a site of Mo, with 5 Te at 2.94, 2.97 (×3) and 3.00 Å and 6 Mo at 3.41, 3.49, 3.59, 3.67, 3.87 and 3.91 Å. A site of Te is empty, and around it Mo–Mo is 3.46 Å, against 3.51 Å in the perfect sheet. The two sites are 2.71 Å apart. Its moments are opposed (a broken-symmetry state), so this isn't a true gap between multiplets."}, {"higher_by_eV": {"HSE06": 0.17}, "net_spin_μB": 4, "structure": "One Y lies 0.23 Å along the normal and 0.20 Å sideways from a site of Mo, with 5 Te at 2.92 (×2) and 2.97 (×3) Å and 6 Mo at 3.65 (×4) and 3.75 (×2) Å. A site of Te is empty, and around it Mo–Mo is 3.76 Å, against 3.51 Å in the perfect sheet. The two sites are 2.70 Å apart. The sheet bends by 0.1 Å across the cell."}]}, {"charge": -2, "method": "HSE06", "net_spin_μB": 1, "structure": "One Y lies 0.17 Å along the normal and 0.25 Å sideways from a site of Mo, with 5 Te at 2.93, 2.95 (×2) and 2.99 (×2) Å and 6 Mo at 3.46, 3.53, 3.57, 3.67, 3.80 and 3.84 Å. A site of Te is empty, and around it Mo–Mo is 3.41 Å, against 3.51 Å in the perfect sheet. The two sites are 2.71 Å apart.", "largest_moments_μB": ["Mo 1.38", "Mo -1.28", "Mo 0.61", "Mo -0.58", "Mo 0.47", "Mo 0.46", "Mo 0.16"], "Bader_charges_e": ["Y +1.67"], "one_electron_levels_in_the_gap_eV": {"HSE06": ["0.05: up, filled, 61% on Mo, 34% on Te, 5% on Y", "0.18: up, filled, 68% on Mo, 29% on Te", "0.33: up, filled, 60% on Mo, 34% on Te, 6% on Y", "1.24: up, empty, 58% on Mo, 38% on Te", "0.18: down, filled, 61% on Mo, 32% on Te, 7% on Y", "0.23: down, filled, 63% on Mo, 33% on Te", "1.12: down, empty, 65% on Mo, 29% on Te, 6% on Y"], "r²SCAN+rVV10 with spin–orbit coupling": ["0.12 (×2): filled", "0.20: filled", "0.31: filled", "0.60: empty", "0.90: empty"]}, "charge_correction_eV": 2.61, "nearest_atoms": ["Y 0.01 -0.89 0.11", "Te 1.81 -2.22 -1.82", "Te -1.85 -2.22 -1.80", "Te -1.93 -2.24 1.89", "Te 1.89 -2.21 1.93", "Mo 1.70 2.10 -0.25", "Mo -1.71 2.16 -0.29", "Te -0.01 1.10 -2.10", "Te -3.28 0.89 1.60", "Te 3.29 0.92 1.65", "Te -1.69 3.94 1.69", "Te 1.67 3.94 1.67", "Mo 3.57 -1.19 -0.02", "Mo 1.81 -4.24 0.05", "Mo -1.84 -4.26 0.04", "Mo -3.63 -1.24 -0.03"], "next_states_found": [{"higher_by_eV": {"HSE06": 0.14}, "net_spin_μB": 3, "structure": "One Y lies 0.16 Å along the normal and 0.19 Å sideways from a site of Mo, with 5 Te at 2.91, 2.94 (×2), 2.95 and 2.97 Å and 6 Mo at 3.55, 3.57, 3.67 (×2), 3.72 and 3.78 Å. A site of Te is empty, and around it Mo–Mo is 3.75 Å, against 3.51 Å in the perfect sheet. The two sites are 2.71 Å apart. Its moments are opposed (a broken-symmetry state), so this isn't a true gap between multiplets."}]}], "run_times": ["r²SCAN+rVV10 single point in our DFT code (36 atoms): 14 s on 4 vCPUs (AMD EPYC).", "r²SCAN+rVV10 rough relaxations of the search, up to eight in turn, in our DFT code, 17 runs (35 atoms): 56 to 2,349 s each on 4 vCPUs (AMD EPYC 9755).", "relaxations with a learned potential, and not DFT (35 atoms): 4 s on one shared H100.", "relaxations with the learned potential PET-MAD, and not DFT (35 atoms): 58 s on 16 vCPUs (AMD EPYC).", "r²SCAN+rVV10 single point in our DFT code, 6 runs (107 to 108 atoms): 43 to 254 s each on 16 vCPUs (AMD EPYC, AMD EPYC 9755, Intel Xeon 6975P-C, Intel Xeon Platinum 8488C).", "r²SCAN+rVV10 relaxation in our DFT code, 14 runs (107 atoms): 174 to 644 s each on 16 vCPUs (AMD EPYC 9755, Intel Xeon 6975P-C).", "HSE06 single point in our DFT code (108 atoms): 14 s on one H100.", "HSE06 relaxation in our DFT code, 15 runs (107 atoms): 18 to 72 s each on one H100.", "HSE06 search for a lower electronic state in our DFT code, 4 runs (107 atoms): 50 to 67 s each on one H100.", "r²SCAN+rVV10 search for a lower electronic state in our DFT code, 5 runs (107 atoms): 608 to 752 s each on 16 vCPUs (AMD EPYC 9755, Intel Xeon 6975P-C).", "screened hybrid single point in our DFT code (108 atoms): 31 s on one H200.", "screened hybrid single point with a search for a lower electronic state in our DFT code, 4 runs (107 atoms): 151 to 179 s each on one H100.", "rev-vdW-DF2 single point in our DFT code (108 atoms): 26 s on 16 vCPUs (AMD EPYC).", "rev-vdW-DF2 relaxation with a search for a lower electronic state in our DFT code, 4 runs (107 atoms): 420 to 992 s each on 16 vCPUs (Intel Xeon 6975P-C, Intel Xeon Platinum 8488C).", "r²SCAN+rVV10 spin–orbit single point in our DFT code (108 atoms): 15 s on one H200.", "r²SCAN+rVV10 spin–orbit single point with a search for a lower electronic state in our DFT code, 4 runs (107 atoms): 58 to 76 s each on one H100."]}